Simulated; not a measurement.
{"step": "Si3H8* → SiH3SiHSiH3* + H*", "covered_by": "F*, 20 in the cell, or 14.8 a nm²", "face": "Mo₃Si(110)", "about": "Part of a network of reactions for the thermal atomic layer deposition of Mo3Si on itself. The slab was cut from the crystal at rev-vdW-DF2's lattice (a = 4.891 Å), and is 6.7 Å thick, with its lowest 44% of atoms held and Si outermost. In rev-vdW-DF2 it had the lowest surface energy of 15 endings of 5 low-index faces that aren't polar, each in its smallest cell, at chemical potentials midway between those of the film's equilibria with its two neighbouring solids. In rev-vdW-DF2's tests of this slab with Cl, CO and an adatom, a finer k-mesh than the energies' moved an energy of adsorption by up to 0.008 eV (0.5%), a wider cell (where the site was the same) by 0.005 eV (0.3%), and more held layers by 0.05 eV (3.1%), where the percentages are of those energies' mean size.", "method": "Plane-wave PAW DFT in our DFT code. rev-vdW-DF2 made the structures and vibrations, from starts that learned potentials proposed, and r²SCAN+rVV10, optB88-vdW and RPBE are single points on those structures. optB88-vdW is close kin to rev-vdW-DF2, so their agreement shows little. RPBE has no dispersion, so it binds large fragments too weakly, to the slab and to each other. A star marks what is adsorbed. Energies are electronic, with no zero-point energy unless they say so. PET-MAD ran with D3 dispersion. The slab is Mo48Si24, with its lowest 32 atoms held, in a cell of 1.35 nm² by 25 Å, with a dipole correction. Its k-mesh is 2×2 shifted for structures and 3×3 shifted for energies, which are extrapolated from a Gaussian smearing of 0.2 eV. Each energy had a search for lower electronic states. rev-vdW-DF2's also tested for a magnet, and the other methods have spin only where it found one. In a bond or a structure the slab's atoms are marked (s) and the layer's (l), and z is from the slab's highest atom under the layer alone. Atoms count as bonded within 1.22 times the sum of their covalent radii plus 0.1 Å, and hollows of different stacking aren't told apart. Wavenumbers are with the slab held still, so by the reduced mass the stretch of a bond to one of its atoms is too low, by up to about half where that atom is much the lighter. The layer is held still too, so the stretch of a heavy atom's bond to one of its light atoms can be several times too low. The layer's copies are spectators, and whatever the equation names is added to them. Every structure has that same count, which stay whole on the slab but are arranged anew, and its energy is taken against the layer alone, as its own search arranged it, which needn't be the lowest way. What is added can squeeze the spectators into the rest of a small cell, which can cost more than on a wide face at this coverage. Only a metal atom that is added, bare or in a complex, may bond to spectators, and not if one of its ligands is their like. Any other bond to one counts as another species, and so as another step. Whether such a layer would form, or last at a process's temperature, isn't tested here. Each reactant and product is at its lowest found, in a cell of its own with the whole layer. But Si3H8* was sought by landing the free molecule, so a lower form may lie behind a barrier. A path may pass through such a form, and the values still count from the given one.", "the_layer_alone_in_rev-vdW-DF2": {"copies_by_their_bonds": {"F to 1 Mo and 1 Si": 13, "F to 1 Si": 7}, "it_rebuilds_the_face": "It moves atoms of the slab by up to about 1.2 Å."}, "search": "The learned potential PET-MAD began 18 scans and 40 guesses with the bonds half made, tried tops in 96 further arrangements of the spectators, and refined the lowest. DFT tried 2 of its lowest paths, and a lower one may exist. Moves between sites, of the spectators too, are taken to be faster than the step.", "known_errors": ["Against 15 barriers of small molecules on Ru, Rh, Ir and NiAl, derived from measurements (three are those of functionals that match molecular beams, one of them RPBE), the mean absolute error was 0.41 eV (46% of the mean size) in rev-vdW-DF2, 0.50 (55%) in r²SCAN+rVV10, 0.35 (39%) in optB88-vdW and 0.16 (18%) in RPBE. On average rev-vdW-DF2 put the 7 from the gas 0.56 eV (77%) too low, the 5 splittings on the surface 0.29 eV (31%) too low and the 3 recombinations 0.28 eV (22%) too high. In rev-vdW-DF2, 29 differences between them of over 0.2 eV (0.87 on average) were 58% off, and 86% had the right sign. So rev-vdW-DF2 missed our pass mark (0.2 eV and 25%, with differences under 50% off and 85% right in sign). RPBE met it. Trends between faces are barely tested. No measured case had a halogen, a precursor or a large ligand, or was on Mo or a silicide.", "That check is of clean faces. Among spectators only two values were checked, water's binding among O on Ru and CO's barrier to burning among O on Rh (with 0.44 of a layer, against the measured 0.5), and the mean absolute error was 0.18 eV (20% of the mean size) in rev-vdW-DF2, 0.33 (37%) in r²SCAN+rVV10, 0.18 (21%) in optB88-vdW and 0.27 (30%) in RPBE. These are too few for a pass.", "A lower arrangement may exist. A fragment that is no step's reactant has seldom had such a start.", "Of 161 random states and tops on covered faces, a search twice as long from another seed found one lower by over 0.1 eV for 29 (18%), by 1.12 eV at most, and only a higher one for 25. It found one for 1 of the 2 that had none.", "In 14 random cases with no spin in the narrower cells, VASP's r²SCAN+rVV10 gave the saddles' heights over their two ends within 0.008 eV of this program's on average (1.0% of their mean size), and 0.04 eV at worst."], "outcome": "The top is a saddle that was converged on DFT's forces, with a negative curvature along its mode. DFT relaxations from its two sides gave the structures before and after it. Those could stop at 0.05 eV/Å, so either may be a shelf and no true minimum.", "top_above_the_reactants_eV": {"covered": {"rev-vdW-DF2": 1.04, "r²SCAN+rVV10": 0.9, "optB88-vdW": 1.32, "RPBE": 2.23, "range": "1.33 eV, 97% of their mean size (0.42 eV without RPBE)"}, "clean": {"rev-vdW-DF2": 0.43, "r²SCAN+rVV10": 0.39, "optB88-vdW": 0.49, "RPBE": 0.53}}, "top_above_the_free_molecule_eV": {"covered": {"rev-vdW-DF2": 0.65, "r²SCAN+rVV10": 0.48, "optB88-vdW": 0.75, "RPBE": 2.51, "range": "2.03 eV, 185% of their mean size (0.27 eV without RPBE)", "signs": "agree"}, "clean": {"rev-vdW-DF2": -1.73, "r²SCAN+rVV10": -1.87, "optB88-vdW": -1.46, "RPBE": -0.42}}, "top_above_the_products_eV": {"covered": {"rev-vdW-DF2": 0.94, "r²SCAN+rVV10": 0.98, "optB88-vdW": 0.97, "RPBE": 1.01, "range": "0.07 eV, 7% of their mean size (0.04 eV without RPBE)"}, "clean": {"rev-vdW-DF2": 0.62, "r²SCAN+rVV10": 0.67, "optB88-vdW": 0.59, "RPBE": 0.8}}, "reaction_energy_eV": {"covered": {"rev-vdW-DF2": 0.1, "r²SCAN+rVV10": -0.08, "optB88-vdW": 0.35, "RPBE": 1.22, "range": "1.30 eV, 297% of their mean size (0.43 eV without RPBE)", "signs": "differ"}, "clean": {"rev-vdW-DF2": -0.19, "r²SCAN+rVV10": -0.28, "optB88-vdW": -0.1, "RPBE": -0.27}}, "rise_of_the_top_from_the_clean_face_eV": {"rev-vdW-DF2": 2.38, "r²SCAN+rVV10": 2.35, "optB88-vdW": 2.21, "RPBE": 2.93, "range": "0.72 eV, 29% of their mean size (0.17 eV without RPBE)", "signs": "agree"}, "rates": {"about": "By transition-state theory, at kT/h over the highest in free energy of the top and the two sides, with no tunnelling, diffusion or count of equivalent paths. Where two fragments meet, a constant is per site, and is to be multiplied by both coverages. The adsorbate's atoms vibrate harmonically on a rigid slab, with imaginary modes and those under 50 cm⁻¹ raised to that, which understates the entropy of what is loosely bound. They leave out the layer's own vibrations and the entropy of its arrangements.", "°C": [200, 300, 400], "forward": {"rev-vdW-DF2_zero_point_change_to_the_top_eV": 0.0, "rev-vdW-DF2_prefactor_over_the_top_at_300_°C_per_s": "6.5e+10", "log10_rate_constant_per_s": {"rev-vdW-DF2": [-0.3, 1.6, 3.0], "r²SCAN+rVV10": [1.2, 2.9, 4.0], "optB88-vdW": [-3.3, -0.8, 0.9], "RPBE": [-12.9, -8.8, -5.9], "range": [14.1, 11.7, 9.9], "range_without_RPBE": [4.5, 3.7, 3.1]}}, "backward": {"rev-vdW-DF2_zero_point_change_to_the_top_eV": -0.01, "rev-vdW-DF2_prefactor_over_the_top_at_300_°C_per_s": "4.4e+12", "log10_rate_constant_per_s": {"rev-vdW-DF2": [2.6, 4.4, 5.6], "r²SCAN+rVV10": [2.3, 4.1, 5.4], "optB88-vdW": [2.3, 4.1, 5.4], "RPBE": [2.0, 3.8, 5.2], "range": [0.6, 0.6, 0.4], "range_without_RPBE": [0.3, 0.3, 0.2]}}, "from_the_gas": {"about": "Of an ideal gas that is trapped at every collision, and then either leaves or takes this step, on 15 sites a nm². It assumes a free way to where the path begins, which may be a ready hole in the layer, so the real chance may be orders of magnitude lower.", "collisions_per_site_and_s_at_10_Pa": [8400.0, 7600.0, 7000.0], "log10_chance_per_collision_if_the_way_in_is_free": {"rev-vdW-DF2": [-13.3, -11.9, -11.0], "r²SCAN+rVV10": [-11.5, -10.4, -9.7], "optB88-vdW": [-14.4, -12.8, -11.7], "RPBE": [-33.2, -28.3, -24.9], "range": [21.7, 17.9, 15.2], "range_without_RPBE": [2.9, 2.4, 2.0]}}}, "in_rev-vdW-DF2": {"apart": {"Si3H8*": "it lies clear of the slab", "H*": "H to 2 Mo", "SiH3SiHSiH3*": "Si to 2 Mo and 1 Si; H to 1 Mo"}, "along_the_path": {"before": {"eV_against_the_top_on_the_structures_mesh": -1.03, "parting_Si5–H7_Å": 1.5, "bonded": "it lies clear of the slab"}, "top": {"eV_against_the_top_on_the_structures_mesh": 0.0, "parting_Si5–H7_Å": 2.15, "bonded": "Si to 2 Mo and 1 Si; H to 1 Mo (×2)"}, "after": {"eV_against_the_top_on_the_structures_mesh": -0.03, "parting_Si5–H7_Å": 2.59, "bonded": "Si to 2 Mo and 1 Si; H to 1 Mo; H to 1 Mo and 1 Si"}}, "at_the_top": {"bonds_to_the_slab_Å": {"Si5–Mo(s)": [2.65, 2.86], "Si5–Si(s)": [2.75], "H6–Mo(s)": [1.91], "H7–Mo(s)": [1.75]}, "own_bonds_Å": {"Si1–H2": 1.5, "Si1–H3": 1.49, "Si1–H4": 1.48, "Si1–Si5": 2.4, "Si5–H6": 1.6, "Si5–Si8": 2.4, "Si8–H9": 1.5, "Si8–H10": 1.49, "Si8–H11": 1.48}, "bader_charge_e": -0.05, "bader_charges_e": {"Si1": 2.11, "Si5": 0.33, "Si8": 2.13}, "work_function_eV": {"the_layer_alone": 6.33, "with_it": 5.78}, "wavenumbers_cm-1": "173i 56 77 98 142 157 165 208 219 267 368 392 479 498 520 574 697 813 816 847 897 910 929 941 1136 1647 1786 2142 2145 2169 2176 2221 2247", "to_the_nearest_spectators_Å": ["H6–F(l) 2.19", "H7–F(l) 2.24", "H4–F(l) 2.32"], "structure_Å": "Si1 0.00 0.00 2.61; H2 -0.68 -1.10 3.36; H3 0.23 1.17 3.50; H4 1.26 -0.53 2.04; Si5 -1.71 0.58 1.04; H6 -1.87 -0.94 0.56; H7 -2.12 2.52 0.21; Si8 -3.30 0.99 2.79; H9 -2.84 2.33 3.25; H10 -2.94 -0.03 3.83; H11 -4.76 0.98 2.55; Mo(s) -1.32 -1.08 -1.26; Mo(s) -2.05 1.71 -1.34; Si(s) 0.39 1.13 -0.65; F(l) -0.31 -2.43 0.23; F(l) -2.91 4.53 0.82; F(l) 2.71 -1.35 0.43"}}, "notes": ["Si3H8* is bound differently on the clean face (Si to 1 Mo; H to 1 Mo (×3); Si to 2 Mo and 2 Si), so the two faces' values are of unlike states.", "In RPBE the reactant lies above the free molecule at this structure, so barriers and rates from that state mean little there."], "doubts": ["Some of these results are doubtful; see the notes after them."], "notes_on_the_results": {"doubts": ["Si3H8*, with the layer, moves an atom of the slab by about 1.17 Å, so it doesn't simply lie on the face as that was cut.", "On PET-MAD 15 of 112 starts of Si3H8* broke up, so it may split where it reaches the slab, as most of those starts put it in a ready hole in the layer. Its state is only the lowest that stayed whole.", "On PET-MAD 9 of 48 starts of Si3H8* on the clean face broke up, so it may split as it lands. Its state is only the lowest that stayed whole.", "H*, with the layer, moves an atom of the slab by about 1.16 Å, so it doesn't simply lie on the face as that was cut.", "SiH3SiHSiH3*, with the layer, moves an atom of the slab by about 1.16 Å, so it doesn't simply lie on the face as that was cut.", "The top, with the layer, moves an atom of the slab by about 1.23 Å, so it doesn't simply lie on the face as that was cut.", "The top is taken against the reactant's rearranged layer too."]}, "run_times": ["a search for a fragment's layers with the learned potential PET-MAD (104 atoms): 5,550 s on 16 vCPUs (AMD EPYC).", "anneals by molecular dynamics, and relaxations with a learned potential, and not DFT (92 atoms): 136 s on one shared H100.", "relaxations with a learned potential, and not DFT (92 atoms): 2 s on one shared H100.", "rev-vdW-DF2 relaxation of a slab in our DFT code, 5 runs (92 atoms): 102 to 209 s each on 16 vCPUs (AMD EPYC, Intel Xeon).", "rev-vdW-DF2 single point on a slab in our DFT code, with a search for lower electronic states, 6 runs (92 to 103 atoms): 50 to 983 s each on 16 vCPUs (AMD EPYC, Intel Xeon).", "a search for a fragment's poses with the learned potential PET-MAD (83 atoms): 602 s on 16 vCPUs (AMD EPYC).", "a search for a step's saddles with the learned potential PET-MAD, 2 runs (83 to 103 atoms): 1,526 to 1,922 s each on 16 vCPUs (AMD EPYC).", "a search for a fragment's poses among spectators with the learned potential PET-MAD (103 atoms): 2,828 s on 16 vCPUs (Intel Xeon).", "rev-vdW-DF2 search for a saddle and its ends in our DFT code, with the learned potential PET-MAD choosing the steps (103 atoms): 1,082 s on 16 vCPUs (AMD EPYC).", "r²SCAN+rVV10 single point on a slab in our DFT code, with a search for lower electronic states, 3 runs (92 to 103 atoms): 164 to 582 s each on 16 vCPUs (AMD EPYC, Intel Xeon).", "optB88-vdW single point on a slab in our DFT code, with a search for lower electronic states, 3 runs (92 to 103 atoms): 69 to 208 s each on 16 vCPUs (AMD EPYC, Intel Xeon).", "RPBE single point on a slab in our DFT code, with a search for lower electronic states, 3 runs (92 to 103 atoms): 86 to 159 s each on 16 vCPUs (Intel Xeon).", "rev-vdW-DF2 force constants of an adsorbate by finite differences in our DFT code, 2 runs (103 atoms): 642 to 846 s each on 16 vCPUs (Intel Xeon)."]}